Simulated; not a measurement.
{"formula": "Hf3O3N2", "space_group": "Cmcm", "property": "point defect", "of": {"defect": "Er on Hf's site", "site": ["Hf", "4c", 0, 0.1918, 0.25]}, "method": {"name": "HSE06 supercell at one k-point, with the atoms held where r²SCAN left them after a search in PBEsol, and corrected for its size, with the 4f electrons of Er held in the core, as many as Er³⁺ has", "program": "VASP 6.6.1, with our DFT code for the band gap and the permittivities, and pydefect 0.10.1 for the correction", "known_error": "This sort of defect wasn't checked systematically, but donors' levels deeper than 0.1 eV were 0.3 eV from measured ones on average, and anion vacancies' 0.5 eV; any level at which the 4f shell of Er gains or loses an electron is missing, and so is any charge that needs one; it binds localised holes less deeply than our study in r²SCAN, by up to 2 eV in the widest gaps."}, "notes": ["Charges from +1 to −1 were calculated, in a supercell of 80 atoms whose images lie 10.5 Å apart. There, at one mean-value k-point, away from Γ, VASP relaxed eleven defect structures with PBEsol, and then, with r²SCAN, the best at each charge that the defect held. A relaxation stops, often at its first step in the second functional, once it is predicted to gain under 4 meV more in the first or 8 meV in the second, and that gain is counted. One that runs out of steps may have up to 50 meV left. The size correction (after Kumagai and Oba) uses a static permittivity of 12 to 22 by axis. Of two sites it is on the one that is lowest at a charge of −1, by 0.24 eV in PBEsol. Its other charges were started only there, and on another site its levels may differ.", "The remaining notes are on the crystal's structure and ground state.", "The gap in r²SCAN is typically 20 to 30% too narrow, by our tests."], "caution": "Some of these results are doubtful; see the notes after them.", "structure": {"cell": {"a": 4.031, "b": 10.51, "c": 10.535}, "sites": [["Hf", "4c", 0, 0.1918, 0.25], ["Hf", "8f", 0, 0.1438, 0.5571], ["O", "4c", 0, 0.7519, 0.25], ["O", "8f", 0, 0.0436, 0.116], ["N", "8f", 0, 0.3008, 0.0789]], "relaxed_in": "r²SCAN", "starting_structure": "a calculated one from the Materials Project"}, "values": {"stable_charges": null, "transition_levels": null}, "ground_state": {"method": "r²SCAN", "program": "our DFT code", "energy_above_hull_meV_per_atom": 25, "magnetic_order": "none"}, "notes_on_the_results": {"notes": ["VASP then ran HSE06 on two of the defect's structures and on the perfect cell, with the atoms held. Those are the states that were stable in r²SCAN or might become so, and the hybrid hasn't tested any other charge. The valence-band top is the perfect cell's highest level, moved by r²SCAN's step from its k-point to the true top, and the gap of 4.6 eV is HSE06's by our DFT code. These values leave out spin–orbit coupling, which hardly changes the ground state's gap.", "Its levels in HSE06 aren't settled, since not every run finished soundly.", "Counting from the valence-band top, the study from r²SCAN's energies, in the same gap, has (0/−1) at 0.50 eV. That study's energy at a charge of 0 isn't plain r²SCAN's, whose self-interaction tends to spread a carrier. The trapped hole's energy is taken from its orbital, as calculated in the same structure without that carrier.", "These further numbers aren't settled. HSE06 has only a state at a charge of −1, and so no level.", "The remaining notes are on the crystal's structure and ground state.", "The crystal lies 25 meV per atom above another structure of this formula, one from our own calculations in space group Cmc2_1."]}, "run_times": {"this_property": ["Our DFT code, r²SCAN single point (16 atoms, 48 k-points): 7 s on 4 vCPUs (Intel Xeon).", "Our DFT code, HSE06 single point with band energies (16 atoms, 24 k-points, bands at 3 k-points): 56 s on 16 vCPUs (Intel Xeon).", "Our DFT code, r²SCAN single point with band energies (16 atoms, 96 k-points, bands at 4 k-points): 12 s on 4 vCPUs (Intel Xeon 6975P-C).", "Our DFT code, r²SCAN DFPT Γ-point phonons, permittivity and Born charges with their ground state (16 atoms, 48 k-points, further k-points of its own for the field's response): 60 s on 16 vCPUs (AMD EPYC).", "pydefect, finite-size charge corrections, 17 runs: 1 to 4 s each on 4 vCPUs, summing to 35 s.", "Its runs, timed or not, include those on the perfect crystal, and the semilocal search for the defect's structures."]}}